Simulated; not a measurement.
{"material": "perovskite SrTiO₃ with 3 Ba for Sr in 4 formula units, in the lowest arrangement found, as a (110) film clamped to the lattice of SrRuO₃", "wanted": "its permittivity, soft modes and gap, as a capacitor's dielectric", "series": ["perovskite SrTiO₃ with 3 Ba for Sr in 4 formula units, in the lowest arrangement found, as a (hkl) film clamped to the lattice of SrRuO₃: the film's plane changes", "perovskite SrTiO₃ with n times 1 Ba for Sr, in the lowest arrangement found, as a (110) film clamped to the lattice of SrRuO₃: the share changes"], "method": "Plane-wave PAW DFT in VASP 6.6.1 (a patched build, r10), at 0 K and without spin, in a neutral periodic cell, SrBa₃Ti₄O₁₂. It has a cutoff of 600 eV, mostly the GW potentials, a correction for Pulay stress, and 16 k-points, moved a quarter of a step off Γ. The learned potential PET-MAD searched for distortions from 33 shaken starts, and PBEsol relaxed its lowest 2 minima and went on from the lowest. Each functional relaxed the atoms and the lattice itself, and went on downhill wherever a vibration at Γ was unstable, alone or with a strain, whose stiffness was taken from the learned potential. So only distortions with this cell's period were tried. The film is a bulk cell with no surfaces, which can stretch and shear out of its plane. Its strain is counted from the stress-free cell's lattice in the same functional, made cubic at its own volume, and is positive in tension. The electrode gives only its lattice, which is relaxed in that functional without spin. The misfit is between the two crystals' lattices, each averaged to its ideal phase's symmetry. Force constants are by central differences: along all 57 directions in PBEsol, and along the soft and polar ones (10 in r²SCAN+rVV10 and 11 in the LDA) in the others, with PBEsol's between the rest. Optical permittivities and Born charges are by perturbation theory, which VASP doesn't have for meta-GGAs. So each permittivity that is labelled r²SCAN+rVV10 has that functional's structure and forces, but PBEsol's optical part and Born charges on that structure. For fields of 1 MV/cm, the atoms are relaxed at fixed strain under the field's forces on their zero-field Born charges, with the symmetry that the field leaves. Gaps are on a finer mesh through Γ. A hybrid's is for the r²SCAN+rVV10 structure, as PBEsol's gap there plus the hybrid's change from it on a coarse mesh. The dielectric-dependent hybrid is PBE0 with its share of exact exchange set to 1 over PBEsol's mean optical permittivity there.", "definitions": "Permittivities are relative and at fixed strain, for one domain with classical ions at 0 K, and have no part from moving walls, hopping defects or carriers. a, b and c are the conventional axes of the ideal perovskite structure, as this cell deforms them. Where it shears them, values along a, b and c are along the three perpendicular directions that lie nearest to them. A mean is a third of the trace. A numerical range is for every force constant being 0.1 eV/Å² stiffer or softer, and a permittivity is given as over a value where a direction that carries a dipole is too flat to resolve. The permittivity between two fields is the change in electric displacement over the change in field, each applied to the relaxed cell. An axis's soft mode is the lowest transverse vibration that gives at least a tenth of the ions' permittivity along it, or else the one that gives most. Where several give about a tenth, a slight change in the forces can change which that is. Even with no strain, a film's plane can split equal vibrations, and so their share. A negative frequency is an imaginary one. A polar distortion is one that allows a polarisation which the ions on their ideal sites wouldn't, and may be only a dopant's off-centring. Shifts are from the nearest ideal sites, less the anions' mean shift. Their polarisation has no part from the electrons, and includes that of the atoms that move around a dopant or vacancy, which isn't ferroelectricity. Space groups hold within 0.012 Å, and coordinations are Hoppe's effective ones. A cell's framework is the bonds of the cations on Ti's sites, up to 1.3 times each one's mean length. The cell counts as its phase while it keeps most of the ideal framework's bonds, gains few others, and keeps roughly its shape, so it may be tilted, distorted, or rebuilt around a dopant.", "known_errors": ["Against measurements, where the first method is judged by marks that were set beforehand. In these checks alone, a cell with any polar distortion counts as having a 1/ε of 0, since none of the measured crystals is ferroelectric.", "1/ε of titanates and KTaO₃ at room temperature, in r²SCAN+rVV10, PBEsol and the LDA: 5 values are off by a mean 46%, 61% and 32%, or with signs −43%, −61% and −12% (mark 20%). That misses. Scored again afterwards, with each polar cell's own permittivity: 5 values are off by a mean 36%, 42% and 32%, or with signs −33%, −41% and −12%.", "1/ε of rutile, titanates and BaZrO₃ under 50 K, in r²SCAN+rVV10, PBEsol and the LDA: 6 values are off by a mean 32%, 49% and 31%, or with signs −27%, −49% and −2.7% (mark 20%). That misses.", "1/ε between undoped oxides or their axes, in r²SCAN+rVV10, PBEsol and the LDA: 20 changes are off by 23%, 24% and 26% of their mean size (mark 50%); the sign is right in 20, 20 and 20 of 20 (mark 80%). That passes. Scored again afterwards, with each polar cell's own permittivity: 20 changes are off by 24%, 26% and 26% of their mean size; the sign is right in 20, 19 and 20 of 20.", "1/ε with doping or alloying, in rutile, perovskites and MgO, where Al in rutile has only a sign, in r²SCAN+rVV10, PBEsol and the LDA: 7 changes are off by 132%, 122% and 136% of their mean size (mark 50%); the sign is right in 8, 5 and 7 of 10 (mark 80%). That misses. Scored again afterwards, with each polar cell's own permittivity: 7 changes are off by 62%, 72% and 63% of their mean size; the sign is right in 8, 6 and 7 of 10.", "Whether a crystal, alloy or strained film is ferroelectric when cold, in r²SCAN+rVV10, PBEsol and the LDA: it's right in 17, 15 and 17 of 19 (mark 80%). That passes.", "Anatase's soft mode under strain, with no measurement on strained rutile, in r²SCAN+rVV10, PBEsol and the LDA: 3 changes are off by 113%, 121% and 62% of their mean size (mark 50%); the sign is right in 3, 3 and 3 of 3 (mark 100%). That misses.", "SrTiO₃'s permittivity between ±1 MV/cm at room temperature, from a fit that is probably extrapolated, and which of two directions in rutile a field lowers more, in r²SCAN+rVV10, PBEsol and the LDA: 1 value is off by 39%, 54% and 17%, or with signs 39%, 54% and 17% (mark 30%); the sign is right in 1, 1 and 1 of 1 (mark 100%). That misses.", "Undoped oxides' soft modes at room temperature, in r²SCAN+rVV10, PBEsol and the LDA: 11 values are off by a mean 17%, 27% and 15%, or with signs −14%, −27% and −9% (mark 15%). That misses.", "Lattice constants from rutile to RuO₂, IrO₂ and SnO₂, in r²SCAN+rVV10, PBEsol and the LDA: 6 changes are off by 10%, 17% and 16% of their mean size (mark 20%); the sign is right in 6, 6 and 6 of 6 (mark 100%). That passes.", "Undoped oxides' lattice constants at room temperature, in r²SCAN+rVV10, PBEsol and the LDA: 12 values are off by a mean 0.2%, 0.3% and 1.2%, or with signs −0.2%, −0.3% and −1.2% (mark 0.5%). That passes.", "Undoped oxides' optical permittivity, which for the first method is PBEsol's on its structure, in r²SCAN+rVV10, PBEsol and the LDA: 7 values are off by a mean 15%, 16% and 15%, or with signs 15%, 16% and 15% (mark 10%). That misses.", "Undoped oxides' gaps, mostly optical ones, in HSE06, the dielectric-dependent hybrid, r²SCAN+rVV10, PBEsol and the LDA: 18 values are off by a mean 8%, 6%, 29%, 42% and 40%, or with signs −2.6%, 3.0%, −29%, −42% and −40% (mark 10%); 11 changes are off by 38%, 20%, 38%, 48% and 43% of their mean size (mark 50%); the sign is right in 10, 11, 10, 9 and 10 of 11 (mark 80%). That passes.", "Undoped SrTiO₃ is slightly ferroelectric here in r²SCAN+rVV10 and PBEsol, but not in the LDA, so a change that undoes this can raise its permittivity. The real crystal isn't polar even when cold, because of its ions' quantum motion, which is left out here.", "A ferroelectric cell's permittivity is that of one frozen domain. So a dopant or strain that makes it more polar can lower it here, and yet raise it at room temperature, by bringing the Curie point nearer. No such permittivity has a check against measurements.", "A finer k-mesh moved a soft mode's force constant by up to 0.1 eV/Å² in rutile, anatase and SrTiO₃, which is about 3% of a permittivity of 100, and 30% of one of 1,000. Equivalent axes can differ by as much. Four cases were repeated whole on finer meshes, which moved their gaps by under 1%.", "In the first 63 repeats in Quantum ESPRESSO, with other potentials, PBEsol's 1/ε differed by a median 3%. Soft crystals differed more: KTaO₃'s permittivity was about 330 here and 2,500 there, and BaO's 109 and 75.", "A doped cell is one arrangement, and not an average over them. So the arrangement, and the cell's shape, can decide the sign of a change, and of a trend with the share.", "The learned potential slightly favours polar forms. Of the first 135 cells that were searched again from another seed, two ended lower, by 1 and 4 meV per formula unit. "], "doubts": ["Some of these results are doubtful; see the notes after them."], "static_permittivity_normal_to_the_film": {"r²SCAN+rVV10": 46.4, "PBEsol": 51.3, "LDA": 89.5}, "static_permittivity_along_a_b_c": {"r²SCAN+rVV10": [55.1, 55.1, 238], "PBEsol": [60.3, 60.3, 249], "LDA": [100, 100, 163]}, "mean_static_permittivity": {"r²SCAN+rVV10": 116, "PBEsol": 123, "LDA": 121}, "principal_static_permittivities": {"r²SCAN+rVV10": [46.4, 63.7, 238], "PBEsol": [51.3, 69.3, 249], "LDA": [89.5, 111, 163]}, "optical_permittivity_along_a_b_c": {"PBEsol on the r²SCAN+rVV10 structure": [6.03, 6.03, 6.4], "PBEsol": [6.06, 6.06, 6.41], "LDA": [6.3, 6.3, 6.55]}, "normal to the film": {"static_permittivity's_numerical_range": {"r²SCAN+rVV10": [45.6, 47.2], "PBEsol": [50.2, 52.4], "LDA": [86.6, 92.6]}, "permittivity_between_fields_of_±1_MV_per_cm": {"r²SCAN+rVV10": 47.7, "PBEsol": 53.3, "LDA": 328}, "polarisation_gained_in_each_field_uC_per_cm2": {"r²SCAN+rVV10": [4.67, 3.61], "PBEsol": [5.31, 3.94], "LDA": [51.77, 6.09]}, "energy_stored_in_each_field_J_per_cm3": {"r²SCAN+rVV10": [2.47, 1.72], "PBEsol": [2.84, 1.87], "LDA": [2.95, 2.81]}}, "soft_mode_along_a_b_c_per_cm": {"r²SCAN+rVV10": [188, 188, 103], "PBEsol": [176, 176, 99], "LDA": [164, 164, 110]}, "its_share_of_the_ions'_permittivity": {"r²SCAN+rVV10": [0.18, 0.18, 0.82], "PBEsol": [0.18, 0.18, 0.7], "LDA": [0.18, 0.18, 0.16]}, "the_cell's_lowest_and_highest_optical_vibration_per_cm": {"PBEsol": [99, 800]}, "gap_eV": {"r²SCAN+rVV10": 2.41, "PBEsol": 2.01, "LDA": 1.89, "HSE06": 3.52, "dielectric-dependent hybrid": 3.47}, "dielectric-dependent_hybrid's_share_of_exact_exchange": 0.162, "space_group": {"r²SCAN+rVV10": "Pmm2, with a polar distortion", "PBEsol": "Pmm2, with a polar distortion", "LDA": "Pmm2, with a polar distortion"}, "a_b_c_A": {"r²SCAN+rVV10": [3.967, 3.967, 3.91], "PBEsol": [3.956, 3.956, 3.9], "LDA": [3.915, 3.915, 3.864]}, "angles_deg": {"r²SCAN+rVV10": [90.0, 90.0, 88.3], "PBEsol": [90.0, 90.0, 88.4], "LDA": [90.0, 90.0, 88.5]}, "volume_per_formula_unit_A3": {"r²SCAN+rVV10": 61.51, "PBEsol": 61.02, "LDA": 59.22}, "mean_polar_shift_of_Ti_along_a_b_c_A": {"r²SCAN+rVV10": [-0.099, -0.099, 0.0], "PBEsol": [-0.098, -0.098, 0.0], "LDA": [-0.07, -0.07, 0.0]}, "polarisation_of_the_ions'_shifts_by_formal_charges_uC_per_cm2": {"r²SCAN+rVV10": 19.1, "PBEsol": 19.3, "LDA": 14.1}, "mean_angle_at_the_anions_that_join_octahedra_deg": {"r²SCAN+rVV10": 173.8, "PBEsol": 173.8, "LDA": 175.4}, "as_a_film": {"normal_along_a_b_c": [0.71, 0.71, 0.0], "electrode's_a_A": {"r²SCAN+rVV10": [3.91], "PBEsol": [3.9], "LDA": [3.864]}, "strain_of_a_that_sets_the_plane_percent": {"r²SCAN+rVV10": [-1.72], "PBEsol": [-1.65], "LDA": [-1.54]}, "mean_stress_in_the_plane_GPa": {"r²SCAN+rVV10": -5.7, "PBEsol": -5.3, "LDA": -5.9}, "energy_over_the_stress-free_cell_meV_per_formula_unit": {"r²SCAN+rVV10": 33.5, "PBEsol": 29.6, "LDA": 30.7}}, "what_explains_them_in_r²SCAN+rVV10": {"by_element": {"Ba": {"mean_bond_A": 2.796, "shortest_bond_A": 2.745, "coordination": 11.9, "largest_shift_A": 0.08, "mean_PBEsol_born_charge_along_a_b_c_e": [2.81, 2.81, 2.76]}, "Sr": {"mean_bond_A": 2.757, "shortest_bond_A": 2.698, "coordination": 11.7, "largest_shift_A": 0.12, "mean_PBEsol_born_charge_along_a_b_c_e": [2.61, 2.61, 2.59]}, "Ti": {"mean_bond_A": 1.951, "shortest_bond_A": 1.873, "coordination": 5.6, "largest_shift_A": 0.15, "mean_PBEsol_born_charge_along_a_b_c_e": [6.41, 6.41, 7.09]}, "O": {"largest_shift_A": 0.04, "mean_PBEsol_born_charge_along_a_b_c_e": [-3.06, -3.06, -3.27]}}, "framework's_bonds": {"ideal": 24, "lost": 0, "new": 0}, "valence_edge": {"over_the_mean_potential_at_the_oxygen_cores_eV": 122.13, "elements'_shares": {"O": 0.99}}, "conduction_edge": {"over_the_mean_potential_at_the_oxygen_cores_eV": 124.55, "elements'_shares": {"Ti": 0.93, "O": 0.05}}}, "changes": {"from": "perovskite SrTiO₃ with 3 Ba for Sr in 4 formula units, in the lowest arrangement found, as a (110) film at 0% biaxial strain", "1000 over the static permittivity normal to the film": {"r²SCAN+rVV10": 2.3, "PBEsol": 2.4, "LDA": 1.4, "methods_agree_on_the_sign": "yes"}, "1000 over the mean static permittivity": {"r²SCAN+rVV10": -6.3, "PBEsol": -5.2, "LDA": 0.6, "methods_agree_on_the_sign": "no"}, "the permittivity between fields of ±1 MV/cm normal to the film": {"r²SCAN+rVV10": -7.0, "PBEsol": -9.8, "LDA": 14.0, "methods_agree_on_the_sign": "no"}, "the gap, in eV": {"r²SCAN+rVV10": -0.23, "PBEsol": -0.21, "LDA": -0.15, "HSE06": -0.23, "dielectric-dependent hybrid": -0.28, "methods_agree_on_the_sign": "yes"}}, "r²SCAN+rVV10_structure": {"cell_A": [[4.024, 4.024, 0.0], [3.91, -3.91, 0.0], [0.0, 0.0, -7.819]], "fractional_positions": {"Ba": "0.9943 0.0000 0.5000; 0.4950 0.5000 0.5000; 0.4950 0.5000 0.0000", "Sr": "0.9872 0.0000 0.0000", "Ti": "0.9840 0.5000 0.7524; 0.9840 0.5000 0.2476; 0.4826 0.0000 0.7523; 0.4826 0.0000 0.2477", "O": "0.0064 0.5000 0.5000; 0.0071 0.5000 0.0000; 0.2558 0.2456 0.7540; 0.5056 0.0000 0.5000; 0.2558 0.2456 0.2460; 0.5120 0.0000 0.0000; 0.2558 0.7544 0.7540; 0.2558 0.7544 0.2460; 0.7603 0.2503 0.7541; 0.7603 0.7497 0.7541; 0.7603 0.2503 0.2459; 0.7603 0.7497 0.2459"}}, "notes_on_the_results": {"doubts": ["The dopants have one of several orientations to the film, the same at every strain. In the stress-free cell, PBEsol's permittivity is 57.2 normal to this plane, and 57.2 to 96.9 over the planes that are equivalent without dopants or distortions.", "In the LDA a field of 1 MV/cm seems to switch the cell to another polarisation or form, which may even lie slightly lower, so the permittivity between the fields includes that jump, and may not be reversible.", "In r²SCAN+rVV10, PBEsol and the LDA the cell is polar, so its permittivity may be a frozen ferroelectric's, and far from that at room temperature."]}, "run_times": ["a search with the learned potential PET-MAD, 3 runs (20 atoms): 76 to 105 s each on 16 vCPUs (AMD EPYC, Intel Xeon).", "PBEsol relaxation in VASP, 8 runs (20 atoms): 146 to 1,332 s each on 16 vCPUs (AMD EPYC, Intel Xeon).", "PBEsol forces on displaced atoms in VASP, 7 runs (20 atoms): 653 to 1,445 s each on 16 vCPUs (AMD EPYC).", "r²SCAN+rVV10 relaxation in VASP, 3 runs (20 atoms): 1,012 to 2,132 s each on 16 vCPUs (AMD EPYC, Intel Xeon).", "PBEsol permittivity and Born charges by perturbation theory in VASP, 3 runs (20 atoms): 819 to 1,709 s each on 16 vCPUs (AMD EPYC).", "r²SCAN+rVV10 forces on displaced atoms in VASP, 8 runs (20 atoms): 554 to 1,011 s each on 16 vCPUs (AMD EPYC, Intel Xeon).", "r²SCAN+rVV10 relaxation under constant forces in VASP, 2 runs (20 atoms): 915 to 929 s each on 16 vCPUs (AMD EPYC).", "r²SCAN+rVV10 levels on a fine mesh in VASP (20 atoms): 443 s on 16 vCPUs (AMD EPYC).", "PBEsol relaxation under constant forces in VASP, 2 runs (20 atoms): 271 to 272 s each on 16 vCPUs (AMD EPYC).", "PBEsol levels on a fine mesh in VASP, 3 runs (20 atoms): 173 to 299 s each on 16 vCPUs (AMD EPYC).", "LDA relaxation in VASP, 3 runs (20 atoms): 212 to 1,963 s each on 16 vCPUs (AMD EPYC).", "LDA forces on displaced atoms in VASP, 4 runs (20 atoms): 132 to 752 s each on 16 vCPUs (AMD EPYC).", "LDA permittivity and Born charges by perturbation theory in VASP (20 atoms): 882 s on 16 vCPUs (AMD EPYC).", "LDA relaxation under constant forces in VASP, 2 runs (20 atoms): 150 to 689 s each on 16 vCPUs (AMD EPYC).", "LDA levels on a fine mesh in VASP (20 atoms): 208 s on 16 vCPUs (AMD EPYC).", "HSE06 single point in VASP, 2 runs (20 atoms): 292 to 590 s each on 32 vCPUs (Intel Xeon).", "dielectric-dependent hybrid single point in VASP (20 atoms): 345 s on 32 vCPUs (Intel Xeon)."]}